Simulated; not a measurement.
{"formula": "HfZr3O8", "space_group": "I-42m", "property": "Raman spectrum", "method": {"name": "harmonic modes at Γ, from force constants, Born charges and Raman tensors by perturbation theory in r²SCAN, with Placzek's formula for a powder's areas at 532 nm and 300 K, off resonance", "program": "The DFT code, with our own scripts for the modes, their symmetries and their areas", "known_error": "In our tests on 40 insulators, half of 110 measured Raman lines were met within 1.4%, and nine in ten within 7%; the line of largest area was the one that is measured strongest in 8 of 10 crystals (whose spectra we took from memory), and no efficiency was set against a measured one."}, "notes": ["Strongest means of largest area. Widths aren't calculated, and a narrow line may stand taller.", "The values leave out spin–orbit coupling.", "The remaining notes are on the crystal's structure and ground state.", "The gap in r²SCAN is typically 20 to 30% too narrow, by our tests."], "structure": {"cell": {"a": 5.084, "c": 10.444}, "sites": [["Hf", "2a", 0, 0, 0], ["Zr", "2b", 0, 0, 0.5], ["Zr", "4d", 0, 0.5, 0.25], ["O", "8i", 0.2487, 0.2487, 0.098], ["O", "8i", 0.2501, 0.2501, 0.8487]], "relaxed_in": "r²SCAN", "starting_structure": "an ordered model of a disordered alloy, made by putting other elements into a structure from the Materials Project or the Crystallography Open Database and relaxing it with the learned potential PET-OMat"}, "values": {"lines_allowed_by_symmetry": 22, "strongest_line_cm-1": 303, "strongest_line_percent_of_area": 53, "strongest_line_efficiency_1e-9_per_cm_per_sr": 350, "total_efficiency_1e-9_per_cm_per_sr": 660, "lines": [{"frequency_cm-1": 73, "symmetry": "B2", "area_percent_of_strongest": "<1", "kinetic_energy_and_motion": "Hf 43%, Zr 35%, O 22%"}, {"frequency_cm-1": 90, "symmetry": "E", "area_percent_of_strongest": "<1", "kinetic_energy_and_motion": "O 84%"}, {"frequency_cm-1": 102, "symmetry": "B1", "area_percent_of_strongest": "<1", "kinetic_energy_and_motion": "Zr 76%, O 24%"}, {"frequency_cm-1": 126, "symmetry": "E", "area_percent_of_strongest": 6, "kinetic_energy_and_motion": "Zr 66%, Hf 27%"}, {"frequency_cm-1": 141, "symmetry": "A1", "area_percent_of_strongest": "<1", "kinetic_energy_and_motion": "O 100%; stretches Hf–O and Zr–O"}, {"frequency_cm-1": 219, "symmetry": "E", "area_percent_of_strongest": "<1", "kinetic_energy_and_motion": "Zr 65%, Hf 25%"}, {"frequency_cm-1": 249, "symmetry": "E", "area_percent_of_strongest": "<1", "kinetic_energy_and_motion": "Zr 88%"}, {"frequency_cm-1": 275, "symmetry": "B2", "area_percent_of_strongest": 14, "kinetic_energy_and_motion": "O 43%, Zr 34%, Hf 23%"}, {"frequency_cm-1": 296, "symmetry": "B2", "area_percent_of_strongest": 6, "kinetic_energy_and_motion": "O 50%, Zr 50%"}, {"frequency_cm-1": 299, "symmetry": "B1", "area_percent_of_strongest": "<1", "kinetic_energy_and_motion": "O 76%, Zr 24%"}, {"frequency_cm-1": 303, "symmetry": "A1", "area_percent_of_strongest": 100, "kinetic_energy_and_motion": "O 100%"}, {"frequency_cm-1": 333, "symmetry": "B2", "area_percent_of_strongest": "<1", "kinetic_energy_and_motion": "O 72%, Zr 27%; stretches Zr–O"}, {"frequency_cm-1": 442, "symmetry": "E", "area_percent_of_strongest": 18, "kinetic_energy_and_motion": "O 99%"}, {"frequency_cm-1": 446, "symmetry": "E", "area_percent_of_strongest": "<1", "kinetic_energy_and_motion": "O 89%; stretches Zr–O"}, {"frequency_cm-1": 469, "symmetry": "E", "area_percent_of_strongest": "<1", "kinetic_energy_and_motion": "O 91%"}, {"frequency_cm-1": 482, "symmetry": "E", "area_percent_of_strongest": "<1", "kinetic_energy_and_motion": "O 88%"}, {"frequency_cm-1": 598, "symmetry": "B2", "area_percent_of_strongest": 6, "kinetic_energy_and_motion": "O 92%"}, {"frequency_cm-1": 603, "symmetry": "B1", "area_percent_of_strongest": "<1", "kinetic_energy_and_motion": "O 100%; stretches Zr–O"}, {"frequency_cm-1": 610, "symmetry": "B2", "area_percent_of_strongest": "<1", "kinetic_energy_and_motion": "O 99%; stretches Hf–O and Zr–O"}, {"frequency_cm-1": 650, "symmetry": "A1", "area_percent_of_strongest": "<1", "kinetic_energy_and_motion": "O 100%; stretches Zr–O"}, {"frequency_cm-1": 652, "symmetry": "E", "area_percent_of_strongest": 36, "kinetic_energy_and_motion": "O 98%; stretches Zr–O"}, {"frequency_cm-1": 708, "symmetry": "A1", "area_percent_of_strongest": 1, "kinetic_energy_and_motion": "O 100%; stretches Hf–O and Zr–O"}], "optical_modes_by_where_symmetry_allows_them": {"Raman": "4A1 + 3B1", "Raman and infrared": "6B2 + 9E", "neither Raman nor infrared": "2A2"}, "mean_electronic_permittivity": 4.99}, "ground_state": {"method": "r²SCAN", "program": "dft", "energy_above_hull_meV_per_atom": 32, "magnetic_order": "none"}, "notes_on_the_results": {"notes": ["Polar modes are given at their transverse frequencies, with only the Raman area that is scattered within about 15 cm⁻¹ of those. Their longitudinal and oblique waves scatter at other frequencies, up to 740 cm⁻¹, and are left out of the lines, the total and the shares.", "A separate calculation of its harmonic spectrum, by frozen waves, found no imaginary mode at its own wavevectors."]}, "run_times": {"this_property": ["r²SCAN DFPT Γ-point phonons, permittivity and Born charges with their ground state (12 atoms, 75 k-points, 75-point k-mesh for the density and further k-points of its own for the field's response): 21 s on 16 vCPUs (AMD EPYC).", "r²SCAN DFPT Raman tensors and χ⁽²⁾ with their ground state (12 atoms, 3×3×3 k-mesh, 4×4×4 k-mesh for the density and further k-points of its own for the field's response): 16 s on 16 vCPUs (AMD EPYC).", "Together these used 9.9 vCPU-minutes."]}}